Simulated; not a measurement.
{"series": "Core levels of the products of the adsorption of HF on bare HfO₂", "what_changes": "its form and face", "about": "These values are gathered from the members' own records, and the series may have further members that aren't given here. A pair of members is compared in the methods that have both. The methods disagree on it if two put it in opposite orders, each by more than any stated margin, and it's otherwise too close to tell if one is within that margin. Signs are counted likewise. A percentage is null where the mean size is within the margin. Agreement between methods doesn't show that they're right.", "quantities": [{"quantity": "F 1s binding energy from the clean face's vacuum level, in eV", "methods_and_checks": ["Plane-wave PAW DFT in VASP 6.6.1, as the difference of total energies with and without a core hole, corrected on a surface for the hole's periodic images. Each functional takes the same structure, which r²SCAN+rVV10 in our DFT code relaxed, mostly from a learned potential's proposal. Each element's binding energies are tied to one measured line, so the functionals' agreement on their size shows little, and it's their changes between members that test them. The runs have a frozen core, and on our test molecules r²SCAN's 2p shifts of Al, Si, P and S were on average 6 to 7% larger than all-electron PySCF's, by up to 0.6 eV, and some metals' were off by as large a share or more. A small shift whose initial- and final-state parts nearly cancel can be off by a larger one. A member with unlike atoms of an element gives the sort that its note names. Unless the quantity names an element, that atom can be of another element from one member to the next, as the one that binds comes first. Outside metals each face has its own zero, its vacuum level, so a change of binding energy between faces includes that of their potentials, and spectra wouldn't show it as it stands. Members can differ in their site and coverage, and their own records have the known errors."], "members": [{"member": "bare monoclinic HfO₂(-111)", "note": "1s of F, bonded to Hf of the surface; its sort is unchecked against measurements", "r²SCAN": 689.18, "HSE06": 689.09, "PBEsol": 689.23}, {"member": "bare monoclinic HfO₂(001)", "note": "1s of F, bonded to Hf of the surface; its sort is unchecked against measurements", "r²SCAN": 690.49, "HSE06": 690.43, "PBEsol": 690.49}, {"member": "bare amorphous HfO₂", "note": "1s of F, bonded to Hf of the surface; its sort is unchecked against measurements", "r²SCAN": 689.63, "HSE06": 689.58, "PBEsol": 689.67}], "agreement": {"margin": 0.1, "all methods": {"on_each_member's_sign": {"agree": 3, "disagree": 0}, "on_each_pair's_order": {"agree": 3, "disagree": 0}}, "HSE06 against r²SCAN": {"on_each_member's_sign": {"agree": 3, "disagree": 0}, "on_each_pair's_order": {"agree": 3, "disagree": 0}, "mean_difference": -0.0667, "mean_absolute_difference_as_percent_of_the_mean_size": 0.0, "mean_absolute_difference_in_changes_between_members_as_percent_of_their_mean_size": 3.1}, "PBEsol against r²SCAN": {"on_each_member's_sign": {"agree": 3, "disagree": 0}, "on_each_pair's_order": {"agree": 3, "disagree": 0}, "mean_difference": 0.03, "mean_absolute_difference_as_percent_of_the_mean_size": 0.0, "mean_absolute_difference_in_changes_between_members_as_percent_of_their_mean_size": 3.8}}}, {"quantity": "shift from free HF's F bonded to H, in eV", "methods_and_checks": ["Plane-wave PAW DFT in VASP 6.6.1, as the difference of total energies with and without a core hole, corrected on a surface for the hole's periodic images. Each functional takes the same structure, which r²SCAN+rVV10 in our DFT code relaxed, mostly from a learned potential's proposal. Each element's binding energies are tied to one measured line, so the functionals' agreement on their size shows little, and it's their changes between members that test them. The runs have a frozen core, and on our test molecules r²SCAN's 2p shifts of Al, Si, P and S were on average 6 to 7% larger than all-electron PySCF's, by up to 0.6 eV, and some metals' were off by as large a share or more. A small shift whose initial- and final-state parts nearly cancel can be off by a larger one. A member with unlike atoms of an element gives the sort that its note names. Unless the quantity names an element, that atom can be of another element from one member to the next, as the one that binds comes first. Outside metals each face has its own zero, its vacuum level, so a change of binding energy between faces includes that of their potentials, and spectra wouldn't show it as it stands. Members can differ in their site and coverage, and their own records have the known errors."], "members": [{"member": "bare monoclinic HfO₂(-111)", "note": "1s of F, bonded to Hf of the surface; counted from free HF's F bonded to H; its sort is unchecked against measurements", "r²SCAN": -5.13, "HSE06": -5.22, "PBEsol": -5.08}, {"member": "bare monoclinic HfO₂(001)", "note": "1s of F, bonded to Hf of the surface; counted from free HF's F bonded to H; its sort is unchecked against measurements", "r²SCAN": -3.82, "HSE06": -3.88, "PBEsol": -3.82}, {"member": "bare amorphous HfO₂", "note": "1s of F, bonded to Hf of the surface; counted from free HF's F bonded to H; its sort is unchecked against measurements", "r²SCAN": -4.68, "HSE06": -4.73, "PBEsol": -4.64}], "agreement": {"margin": 0.1, "all methods": {"on_each_member's_sign": {"agree": 3, "disagree": 0}, "on_each_pair's_order": {"agree": 3, "disagree": 0}}, "HSE06 against r²SCAN": {"on_each_member's_sign": {"agree": 3, "disagree": 0}, "on_each_pair's_order": {"agree": 3, "disagree": 0}, "mean_difference": -0.0667, "mean_absolute_difference_as_percent_of_the_mean_size": 1.5, "mean_absolute_difference_in_changes_between_members_as_percent_of_their_mean_size": 3.1}, "PBEsol against r²SCAN": {"on_each_member's_sign": {"agree": 3, "disagree": 0}, "on_each_pair's_order": {"agree": 3, "disagree": 0}, "mean_difference": 0.03, "mean_absolute_difference_as_percent_of_the_mean_size": 0.7, "mean_absolute_difference_in_changes_between_members_as_percent_of_their_mean_size": 3.8}}}, {"quantity": "shift from the substrate's own line, of a surface atom that the species has changed, in eV", "methods_and_checks": ["Plane-wave PAW DFT in VASP 6.6.1, as the difference of total energies with and without a core hole, corrected on a surface for the hole's periodic images. Each functional takes the same structure, which r²SCAN+rVV10 in our DFT code relaxed, mostly from a learned potential's proposal. Each element's binding energies are tied to one measured line, so the functionals' agreement on their size shows little, and it's their changes between members that test them. The runs have a frozen core, and on our test molecules r²SCAN's 2p shifts of Al, Si, P and S were on average 6 to 7% larger than all-electron PySCF's, by up to 0.6 eV, and some metals' were off by as large a share or more. A small shift whose initial- and final-state parts nearly cancel can be off by a larger one. A member with unlike atoms of an element gives the sort that its note names. Unless the quantity names an element, that atom can be of another element from one member to the next, as the one that binds comes first. Outside metals each face has its own zero, its vacuum level, so a change of binding energy between faces includes that of their potentials, and spectra wouldn't show it as it stands. Members can differ in their site and coverage, and their own records have the known errors."], "members": [{"member": "bare monoclinic HfO₂(-111)", "note": "4f7/2 of surface Hf bonded to 6 O, and to F of the species; its sort is unchecked against measurements", "r²SCAN": -0.04, "HSE06": -0.03, "PBEsol": -0.04}, {"member": "bare monoclinic HfO₂(001)", "note": "4f7/2 of surface Hf bonded to 4 O, and to F of the species; its sort is unchecked against measurements", "r²SCAN": 0.0, "HSE06": 0.01, "PBEsol": 0.03}, {"member": "bare amorphous HfO₂", "note": "4f7/2 of surface Hf bonded to 5 O, and to F of the species; its sort is unchecked against measurements", "r²SCAN": 0.32, "HSE06": 0.34, "PBEsol": 0.31}], "agreement": {"margin": 0.1, "all methods": {"on_each_member's_sign": {"agree": 1, "disagree": 0, "too_close_to_tell": 2}, "on_each_pair's_order": {"agree": 2, "disagree": 0, "too_close_to_tell": 1}}, "HSE06 against r²SCAN": {"on_each_member's_sign": {"agree": 1, "disagree": 0, "too_close_to_tell": 2}, "on_each_pair's_order": {"agree": 2, "disagree": 0, "too_close_to_tell": 1}, "mean_difference": 0.0133, "mean_absolute_difference_as_percent_of_the_mean_size": 11.1, "mean_absolute_difference_in_changes_between_members_as_percent_of_their_mean_size": 2.8}, "PBEsol against r²SCAN": {"on_each_member's_sign": {"agree": 1, "disagree": 0, "too_close_to_tell": 2}, "on_each_pair's_order": {"agree": 2, "disagree": 0, "too_close_to_tell": 1}, "mean_difference": 0.00667, "mean_absolute_difference_as_percent_of_the_mean_size": 11.1, "mean_absolute_difference_in_changes_between_members_as_percent_of_their_mean_size": 11.1}}}]}